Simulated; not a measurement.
{"formula": "K2MnBr4Cl2", "space_group": "C2/m", "property": "magnetic ground state among collinear orders", "method": {"name": "r²SCAN+U+rVV10 (U = 1.7 eV on Mn)", "program": "dft", "known_error": "On oxides and halides with a U in our tests, it told rightly whether a magnet has a net moment or is an antiferromagnet in 158 of 184, missed measured ordered moments by 0.3 μB on average, and gave an order to 10 of 11 that really have none. Its competing phases and elements may have used any of our builds. Put on one zero, their energies agreed within 0.13 meV per atom in nine of ten, but about one magnetic run in fifty ended in another state."}, "notes": ["The moments are spins alone, and a site's is that within a sphere whose radius is about 0.4 of its atom's shortest bond.", "In our tests on five chlorides and bromides, the gap in r²SCAN with a U was up to 1.5 eV too narrow."], "caution": "Some of these results are doubtful; see the notes after them.", "structure": {"cell": {"a": 12.07, "b": 7.119, "c": 7.27, "beta": 127.26}, "sites": [["K", "4i", 0.2483, 0, 0.7691], ["Mn", "2a", 0, 0, 0], ["Br", "8j", 0.0234, 0.2446, 0.2638], ["Cl", "4i", 0.2357, 0, 0.1958]], "relaxed_in": "r²SCAN+U+rVV10 (U = 1.7 eV on Mn)", "starting_structure": "a calculated one, made by putting other elements into a structure from the Materials Project or the Crystallography Open Database and relaxing it with the learned potential PET-OMat"}, "values": {"magnetic_order": "antiferromagnetic", "kind_of_order_is_decided_in_this_method": true, "net_moment_μB_per_formula_unit": 0.0, "site_moments_μB": {"Mn": [3.35, -3.35], "Br": [0.08, -0.08], "Cl": [0.05, -0.05]}, "list_of_orders": [{"order": "the ground state's order (spins opposed in half of the Mn–Mn pairs at 6.99 Å, half at 7.01 Å and none at 7.27 Å)", "energy_meV_per_magnetic_atom": -4.5}, {"order": "spins opposed in half of the Mn–Mn pairs at 6.99 Å, half at 7.01 Å and all at 7.27 Å", "energy_meV_per_magnetic_atom": -4.3}, {"order": "spins opposed in none of the Mn–Mn pairs at 6.99 Å, all at 7.01 Å and all at 7.27 Å", "energy_meV_per_magnetic_atom": -2.5}, {"order": "spins opposed in all of the Mn–Mn pairs at 6.99 Å, none at 7.01 Å and all at 7.27 Å", "energy_meV_per_magnetic_atom": -1.0}, {"order": "parallel spins", "energy_meV_per_magnetic_atom": 0}]}, "ground_state": {"method": "r²SCAN+U+rVV10", "program": "dft", "energy_above_hull_meV_per_atom": 60}, "notes_on_the_results": {"notes": ["By their coarse meshes of k-points, the list's energies can be several meV off.", "Spins are opposed in half of the Mn–Mn pairs at 6.99 Å and in half at 7.01 Å. The spins form alternating (110) layers, 5.7 Å apart. With its spins parallel, the net moment is 3.00 μB per formula unit, which counts the spin outside the spheres too.", "This is the lowest state found from six collinear starts. The list's distances and energies, per Mn, are from rougher runs with fewer k-points, on the structure relaxed from parallel spins. With the full k-points, and relaxed only where that promised a gain, this state lies 4.3 meV per Mn below parallel spins. Relaxing this order promised next to no gain, so its structure is the one to which the parallel start relaxed. The list leaves out further states, from −0.7 up."]}}